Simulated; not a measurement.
{"material": "ZrO2 with Y on 6.25% of the cation sites and Nb on 6.25% of the cation sites, as a (001) film at -2% biaxial strain", "wanted": "its permittivity, stiffness and piezoelectric constants", "series": ["Fluorite oxides with 2 Y on cation sites and 2 Nb on cation sites, in a cell of 32 formula units, as a (001) film at -2% strain: the host changes", "ZrO2 with 2 Y on cation sites and 2 Nb on cation sites, in a cell of 32 formula units, as a (001) film: the strain changes", "ZrO2 with 2 X on cation sites and 2 Nb on cation sites, in a cell of 32 formula units, as a (001) film at -2% strain: the element X changes"], "method": "Plane-wave PAW DFT in our DFT code, at 0 K, in a neutral periodic cell of 32 formula units, Zr28Y2Nb2O64, with a smooth cutoff centred at 570 eV (510 in HSE06). Structures were searched with the learned potential PET-MAD, and relaxed on the forces of r²SCAN+rVV10. The cations are in one fixed quasi-random arrangement. The search for the tetragonal phase leans against forms in which Hf and Zr lose their eighth bond, so such a form can lie lower. The film is a bulk cell with no surfaces, whose plane is held at this strain from the same composition's stress-free polar phase (positive is tensile). It can stretch and shear out of that plane. The other phases are clamped to that plane, each in the lowest of the orientations that fit it best. One that wasn't found may last in an orientation that fits less well. Values in r²SCAN, PBEsol and LDA are each relaxed again in that functional, on its own lattice. Gaps are between the last filled and the first empty level on four k-points that include Γ, after a search for lower electronic states, and HSE06's are on the r²SCAN+rVV10 structures. Optical permittivities and Born charges are by perturbation theory, on k-points that our DFT code refines. The ions' harmonic response, the stiffness and the Berry phases are by finite differences on the k-point (¼, ¼, ¼).", "definitions": "Permittivities are relative and at fixed strain, stiffnesses are at fixed field, and piezoelectric constants are the proper ones. All are those of one domain, with no part from moving walls, hopping defects or a change of phase. Axes 1, 2 and 3 are x, y and z, which lie along or near each cell's a, b and c. In the polar phase a is the long axis, and c points along the polarisation as counted from the fluorite structure. The tetragonal phase has a cell like the fluorite's, and its fourfold axis is that of its largest shift, which is usually a. d33f is along the normal of the film, with the plane across it clamped. A mean is a third of the trace. Stiffnesses are the slopes of the stress in the strained state, and C13 is that of σ3. The effective polar frequency is that at which one vibration with all the Born charges' strength would give the ions' part of the permittivity. The shifts are means along axis 3, for a field or a strain along it, and linearity is tested only there. Coordinations are Hoppe's effective ones.", "known_errors": ["Mean errors of r²SCAN+rVV10 against measurements at room temperature, with marks that were set beforehand: monoclinic and polar fluorites' static permittivity, 17% on 4 values (mark 25%); bulk yttria-stabilised zirconia's static permittivity, 21% on 4 values (mark 20%) and 44% on 1 change with doping, which misses; doped tetragonal and cubic films' static permittivity, 41% on 6 values (mark 25%), which misses; yttria-stabilised zirconia's optical permittivity, 9% on 1 value (mark 10%).", "For HfO2 and its alloys alone, the sizes were off by these amounts: static permittivity −31 to +145% (8 values).", "For ZrO2 and its alloys alone, the sizes were off by these amounts: static permittivity −11 to +27% (6 values); optical permittivity +9% (1 value).", "Laboratories differ by up to about half on these permittivities. Stiffnesses, piezoelectric constants, strained films and uncompensated vacancies weren't checked against measurements.", "Against denser k-meshes, in one or two doped cells, the semilocal permittivities, stiffnesses and e33 moved by 0.2% at most, and the shears' e by under 2%, but the one k-point splits tetragonal HfO2's two equal principal values by up to 6%.", "In 16 polar cells VASP, along our DFT code's patterns of shifts, differed on average by 2.9% in the ions' part of ε33, 3.7% in e33 and 0.6% in C33.", "In 3 doped hafnias, the standard deviation between two or three quasi-random arrangements was 0 to 2% in the monoclinic phase's mean static permittivity, 1 to 5% in the polar one's, 18 to 39% in the tetragonal one's and 7 to 43% in e33.", "In 5 doped zirconias, the standard deviation between two or three quasi-random arrangements was 0 to 1% in the monoclinic phase's mean static permittivity, 1 to 10% in the polar one's, 2 to 7% in the tetragonal one's and 3 to 32% in e33."], "phases": {"polar orthorhombic (Pca2₁)": {"mean_static_permittivity": {"r²SCAN+rVV10": 24.3, "r²SCAN": 25.0, "PBEsol": 25.5, "LDA": 24.0}, "static_permittivity_normal_to_the_film": {"r²SCAN+rVV10": 26.9, "r²SCAN": 27.6, "PBEsol": 27.5, "LDA": 26.0}, "static_permittivity_11_22_33": {"r²SCAN+rVV10": [20.8, 25.1, 26.9], "r²SCAN": [21.3, 26.0, 27.6], "PBEsol": [21.9, 27.0, 27.5], "LDA": [20.6, 25.4, 26.0]}, "mean_optical_permittivity": {"r²SCAN+rVV10": 5.11, "r²SCAN": 5.08, "PBEsol": 5.57, "LDA": 5.55}, "e33_C_per_m2": {"r²SCAN+rVV10": -1.02, "r²SCAN": -0.8, "PBEsol": -0.92, "LDA": -1.23}, "e31_C_per_m2": {"r²SCAN+rVV10": -0.95, "r²SCAN": -1.1, "PBEsol": -0.85, "LDA": -0.64}, "e32_C_per_m2": {"r²SCAN+rVV10": -2.0, "r²SCAN": -1.95, "PBEsol": -1.86, "LDA": -1.84}, "e15_C_per_m2": {"r²SCAN+rVV10": -0.05, "r²SCAN": -0.08, "PBEsol": -0.04, "LDA": 0.01}, "e24_C_per_m2": {"r²SCAN+rVV10": 0.91, "r²SCAN": 0.92, "PBEsol": 0.96, "LDA": 0.97}, "d33f_pm_per_V": {"r²SCAN+rVV10": -2.63, "r²SCAN": -2.03, "PBEsol": -2.43, "LDA": -3.11}, "C11_C22_C33_GPa": {"r²SCAN+rVV10": [435, 387, 395], "r²SCAN": [421, 388, 398], "PBEsol": [420, 376, 385], "LDA": [450, 393, 400]}, "C23_C13_C12_GPa": {"r²SCAN+rVV10": [145, 136, 193], "r²SCAN": [145, 130, 184], "PBEsol": [144, 137, 190], "LDA": [152, 152, 209]}, "C44_C55_C66_GPa": {"r²SCAN+rVV10": [88, 98, 142], "r²SCAN": [86, 93, 138], "PBEsol": [81, 91, 135], "LDA": [86, 99, 144]}, "gap_eV": {"r²SCAN+rVV10": 3.61, "r²SCAN": 3.6, "PBEsol": 3.17, "LDA": 3.19, "HSE06": 4.71}, "lattice_constants_A": {"r²SCAN+rVV10": [5.17, 4.968, 5.161], "r²SCAN": [5.187, 4.979, 5.174], "PBEsol": [5.156, 4.957, 5.151], "LDA": [5.112, 4.923, 5.115]}, "what_explains_them_in_r²SCAN+rVV10": {"angles_deg": [89.7, 89.9, 90.0], "volume_per_cation_site_A3": 33.14, "density_g_per_cm3": 6.172, "by_element": {"Y": {"coordination": 6.8, "bond_A": 2.242, "bader_charge_e": 2.24, "mean_born_charge_e": 4.05, "shift_against_O_pm_per_MV_per_cm": 0.96, "shift_against_O_pm_per_percent_of_strain": -1.33}, "Zr": {"coordination": 6.7, "bond_A": 2.131, "bader_charge_e": 2.69, "mean_born_charge_e": 5.4, "shift_against_O_pm_per_MV_per_cm": 0.88, "shift_against_O_pm_per_percent_of_strain": -0.88}, "Nb": {"coordination": 6.6, "bond_A": 2.035, "bader_charge_e": 2.88, "mean_born_charge_e": 6.28, "shift_against_O_pm_per_MV_per_cm": 0.8, "shift_against_O_pm_per_percent_of_strain": -0.8}, "O": {"coordination": 3.4, "bond_A": 2.125, "bader_charge_e": -1.33, "mean_born_charge_e": -2.68}}, "mean_stress_in_the_plane_GPa": -9.5, "anions'_mean_polar_shift_A": 0.303, "effective_polar_frequency_per_cm": 318, "ions'_part_of_the_permittivity_33": {"linear": 21.8, "between fields of ±1 MV/cm": 21.8}, "with_the_ions_clamped": {"e33_C_per_m2": 0.69, "C33_GPa": 434}, "ions'_part_of_e33_C_per_m2": {"linear": -1.71, "between strains of ±0.5%": -1.71}}}, "tetragonal (P4₂/nmc)": {"orientation": "It has its fourfold axis along the film's normal.", "mean_static_permittivity": {"r²SCAN+rVV10": 39.5, "r²SCAN": 44.9, "PBEsol": 40.8}, "static_permittivity_normal_to_the_film": {"r²SCAN+rVV10": 20.6, "r²SCAN": 19.9, "PBEsol": 23.1}, "static_permittivity's_principal_values": {"r²SCAN+rVV10": [20.6, 48.1, 49.7], "r²SCAN": [19.9, 53.1, 61.6], "PBEsol": [23.1, 47.6, 51.7]}, "mean_optical_permittivity": {"r²SCAN+rVV10": 5.11, "r²SCAN": 5.07, "PBEsol": 5.59}, "gap_eV": {"r²SCAN+rVV10": 3.71, "r²SCAN": 3.75, "PBEsol": 3.27, "HSE06": 4.82}, "lattice_constants_A": {"r²SCAN+rVV10": [5.17, 4.968, 5.215], "r²SCAN": [5.187, 4.979, 5.245], "PBEsol": [5.156, 4.957, 5.185]}, "share_of_Hf_and_Zr_with_eight_bonds_of_those_that_vacancies_allow": {"r²SCAN+rVV10": 1.0, "r²SCAN": 1.0, "PBEsol": 1.0}, "no_value": {"LDA": "The relaxation turned it, to have its fourfold axis in the film's plane."}, "what_explains_them_in_r²SCAN+rVV10": {"volume_per_cation_site_A3": 33.48, "density_g_per_cm3": 6.109, "by_element": {"Y": {"coordination": 7.8, "bond_A": 2.304, "bader_charge_e": 2.26, "mean_born_charge_e": 4.03, "shift_against_O_pm_per_MV_per_cm": 0.48}, "Zr": {"coordination": 6.7, "bond_A": 2.148, "bader_charge_e": 2.7, "mean_born_charge_e": 5.46, "shift_against_O_pm_per_MV_per_cm": 0.61}, "Nb": {"coordination": 4.3, "bond_A": 1.92, "bader_charge_e": 2.84, "mean_born_charge_e": 6.12, "shift_against_O_pm_per_MV_per_cm": 0.58}, "O": {"coordination": 3.2, "bond_A": 2.14, "bader_charge_e": -1.34, "mean_born_charge_e": -2.71}}, "mean_stress_in_the_plane_GPa": -3.3, "anions'_mean_tetragonal_shift_along_a_b_c_A": [0.11, 0.02, 0.25], "effective_polar_frequency_per_cm": 235, "ions'_part_of_the_permittivity_33": {"linear": 15.8, "between fields of ±1 MV/cm": 15.8}}}, "monoclinic (P2₁/c)": {"orientation": "It has its long axis (when stress-free) along the film's normal and its twofold axis in the film's plane.", "mean_static_permittivity": {"r²SCAN+rVV10": 19.5, "r²SCAN": 19.8, "PBEsol": 20.3, "LDA": 19.1}, "static_permittivity_normal_to_the_film": {"r²SCAN+rVV10": 16.4, "r²SCAN": 16.5, "PBEsol": 16.8, "LDA": 16.0}, "static_permittivity's_principal_values": {"r²SCAN+rVV10": [16.1, 20.7, 21.6], "r²SCAN": [16.3, 21.3, 22.0], "PBEsol": [16.6, 21.5, 22.6], "LDA": [15.8, 20.2, 21.4]}, "mean_optical_permittivity": {"r²SCAN+rVV10": 4.96, "r²SCAN": 4.92, "PBEsol": 5.39, "LDA": 5.39}, "gap_eV": {"r²SCAN+rVV10": 3.67, "r²SCAN": 3.63, "PBEsol": 3.17, "LDA": 3.21, "HSE06": 4.74}, "lattice_constants_A": {"r²SCAN+rVV10": [5.17, 4.968, 5.362], "r²SCAN": [5.187, 4.979, 5.406], "PBEsol": [5.156, 4.957, 5.378], "LDA": [5.112, 4.923, 5.322]}, "what_explains_them_in_r²SCAN+rVV10": {"angles_deg": [97.8, 90.0, 90.0], "volume_per_cation_site_A3": 34.12, "density_g_per_cm3": 5.996, "by_element": {"Y": {"coordination": 6.7, "bond_A": 2.231, "bader_charge_e": 2.23, "mean_born_charge_e": 4.02, "shift_against_O_pm_per_MV_per_cm": 0.42}, "Zr": {"coordination": 6.6, "bond_A": 2.124, "bader_charge_e": 2.68, "mean_born_charge_e": 5.33, "shift_against_O_pm_per_MV_per_cm": 0.46}, "Nb": {"coordination": 6.3, "bond_A": 2.027, "bader_charge_e": 2.88, "mean_born_charge_e": 6.31, "shift_against_O_pm_per_MV_per_cm": 0.46}, "O": {"coordination": 3.3, "bond_A": 2.12, "bader_charge_e": -1.33, "mean_born_charge_e": -2.66}}, "mean_stress_in_the_plane_GPa": -9.4, "effective_polar_frequency_per_cm": 361, "ions'_part_of_the_permittivity_33": {"linear": 11.6, "between fields of ±1 MV/cm": 11.6}}}}, "changes": {"from": "ZrO2 with Y on 6.25% of the cation sites and Nb on 6.25% of the cation sites, as a (001) film at 0% biaxial strain", "the polar phase's static permittivity normal to the film": {"r²SCAN+rVV10": -1.1, "r²SCAN": -1.6, "PBEsol": -1.1, "LDA": -0.5, "methods_agree_on_the_sign": "yes"}, "the polar phase's e33, in C/m²": {"r²SCAN+rVV10": 0.72, "r²SCAN": 0.79, "PBEsol": 0.7, "LDA": 0.6, "methods_agree_on_the_sign": "yes"}, "the polar phase's d33 with its plane clamped, in pm/V": {"r²SCAN+rVV10": 2.18, "r²SCAN": 2.29, "PBEsol": 2.16, "LDA": 1.94, "methods_agree_on_the_sign": "yes"}, "the monoclinic phase's static permittivity normal to the film, with its long axis (when stress-free) along the film's normal and its twofold axis in the film's plane": {"r²SCAN+rVV10": -0.5, "r²SCAN": -0.7, "PBEsol": -0.7, "LDA": -0.4, "methods_agree_on_the_sign": "yes"}}, "r²SCAN+rVV10_structure_of_the_polar_phase": {"cell_A": [[10.34, 0.0, 0.0], [0.0, 9.935, 0.0], [0.02, 0.05, 10.323]], "fractional_positions": {"Y": "0.9872 0.9917 0.9973; 0.4864 0.4942 0.4985", "Zr": "0.9834 0.9909 0.5000; 0.0159 0.7584 0.7480; 0.0150 0.7599 0.2510; 0.9850 0.4904 0.9997; 0.9835 0.4914 0.5006; 0.0164 0.2594 0.7481; 0.0177 0.2602 0.2507; 0.7651 0.9895 0.7512; 0.7667 0.9893 0.2498; 0.7358 0.7604 0.0030; 0.7332 0.7610 0.5027; 0.7656 0.4911 0.2483; 0.7321 0.2573 0.0030; 0.7354 0.2583 0.4988; 0.4842 0.9904 0.9982; 0.4849 0.9919 0.5019; 0.5138 0.7587 0.7476; 0.5159 0.7617 0.2495; 0.4840 0.4910 0.0010; 0.5152 0.2600 0.7507; 0.2646 0.9894 0.7498; 0.2630 0.9906 0.2467; 0.2339 0.7571 0.9981; 0.2334 0.7598 0.4987; 0.2663 0.4882 0.7506; 0.2662 0.4909 0.2502; 0.2328 0.2590 0.0022; 0.2347 0.2601 0.5009", "Nb": "0.7665 0.4886 0.7522; 0.5161 0.2595 0.2519", "O": "0.8660 0.8453 0.8699; 0.8795 0.8541 0.6240; 0.8690 0.8539 0.3759; 0.8743 0.8467 0.1295; 0.9316 0.5794 0.8080; 0.8104 0.5853 0.5758; 0.9326 0.5881 0.3184; 0.8128 0.5843 0.0640; 0.8621 0.3554 0.8710; 0.8807 0.3546 0.6256; 0.8671 0.3555 0.3750; 0.8818 0.3541 0.1238; 0.9304 0.0898 0.8047; 0.8119 0.0876 0.5637; 0.9316 0.0909 0.3197; 0.8084 0.0907 0.0727; 0.6185 0.8876 0.8746; 0.6302 0.9046 0.6254; 0.6188 0.8983 0.3749; 0.6297 0.8979 0.1240; 0.6885 0.6489 0.8109; 0.5660 0.6760 0.5709; 0.6820 0.6581 0.3229; 0.5668 0.6612 0.0666; 0.6217 0.4002 0.8727; 0.6418 0.3946 0.6319; 0.6176 0.3869 0.3655; 0.6285 0.3933 0.1257; 0.6789 0.1565 0.8266; 0.5627 0.1672 0.5650; 0.6787 0.1630 0.3116; 0.5582 0.1646 0.0755; 0.3684 0.8528 0.8739; 0.3809 0.8556 0.6249; 0.3687 0.8596 0.3733; 0.3833 0.8524 0.1224; 0.4356 0.5879 0.8185; 0.3083 0.5932 0.5746; 0.4311 0.5912 0.3054; 0.3134 0.5830 0.0628; 0.3711 0.3524 0.8777; 0.3764 0.3478 0.6290; 0.3714 0.3457 0.3681; 0.3850 0.3486 0.1287; 0.4346 0.0868 0.8149; 0.3142 0.0862 0.5630; 0.4388 0.0964 0.3092; 0.3131 0.0840 0.0627; 0.1234 0.8891 0.8678; 0.1303 0.8957 0.6229; 0.1168 0.8980 0.3735; 0.1366 0.8884 0.1278; 0.1793 0.6544 0.8196; 0.0595 0.6650 0.5632; 0.1836 0.6612 0.3186; 0.0607 0.6624 0.0649; 0.1170 0.3925 0.8758; 0.1296 0.3982 0.6250; 0.1199 0.3968 0.3764; 0.1321 0.4023 0.1253; 0.1824 0.1588 0.8211; 0.0650 0.1632 0.5669; 0.1858 0.1605 0.3191; 0.0694 0.1700 0.0772"}}, "run_times": ["one phase's search with PET-MAD, and its r²SCAN+rVV10 relaxations in our DFT code, 3 runs (96 atoms): 204 to 312 s each on 4 vCPUs (AMD EPYC).", "one phase's search with PET-MAD, and its r²SCAN+rVV10 relaxations in our DFT code, 3 runs (96 atoms): 144 to 221 s each on 8 vCPUs (AMD EPYC).", "one phase's r²SCAN+rVV10 relaxations in our DFT code as a clamped film, with starts and steps from PET-MAD, 3 runs (96 atoms): 122 to 402 s each on 8 vCPUs (AMD EPYC, AMD EPYC 9755).", "r²SCAN+rVV10 relaxations and responses to fields and strains, for 3 phases, in our DFT code (96 atoms): 4,601 s on 16 vCPUs (AMD EPYC 9755).", "the phases relaxed again in r²SCAN, in our DFT code, with steps from PET-MAD (96 atoms): 295 s on 8 vCPUs (AMD EPYC).", "r²SCAN relaxations and responses to fields and strains, for 3 phases, in our DFT code (96 atoms): 4,891 s on 8 vCPUs (Intel Xeon).", "the phases relaxed again in PBEsol, in our DFT code, with steps from PET-MAD (96 atoms): 329 s on 8 vCPUs (AMD EPYC 9755).", "PBEsol relaxations and responses to fields and strains, for 3 phases, in our DFT code (96 atoms): 3,033 s on 8 vCPUs (Intel Xeon).", "the phases relaxed again in LDA, in our DFT code, with steps from PET-MAD (96 atoms): 257 s on 8 vCPUs (AMD EPYC).", "LDA relaxations and responses to fields and strains, for 3 phases, in our DFT code (96 atoms): 3,276 s on 8 vCPUs (Intel Xeon).", "HSE06 single points in our DFT code, with a search for lower electronic states (96 atoms): 1,010 s on 16 vCPUs (Intel Xeon)."]}